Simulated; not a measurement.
{"formula": "CaEuReH6", "space_group": "F-43m", "property": "magnetic ground state among collinear orders", "method": {"name": "r²SCAN", "program": "dft", "known_error": "On compounds whose moments are Eu's in our tests, it told rightly whether a magnet has a net moment or is an antiferromagnet in 40 of 65, gave a net moment to 25 of the 51 antiferromagnets, and gave moments to all 6 that have no magnetic order. Its competing phases and elements may have used any of our builds. Put on one zero, their energies agreed within 0.13 meV per atom in nine of ten, but about one magnetic run in fifty ended in another state."}, "notes": ["The moments are spins alone, and a site's is that within a sphere whose radius is about 0.4 of its atom's shortest bond.", "The values with spin–orbit coupling rest on a further run, with no atom moved and the spins started along c. All the others leave it out.", "r²SCAN can make the volume of a compound of divalent Eu 5% too small.", "r²SCAN puts europium's filled 4f states too high, so the real gap may be much wider than r²SCAN's."], "caution": "Some of these results are doubtful; see the notes after them.", "values": {"magnetic_order": "ferromagnetic", "kind_of_order_is_decided_in_this_method": false, "net_moment_μB_per_formula_unit": 6.0, "magnetisation_T": 0.7, "site_moments_μB": {"Eu": 6.49, "Re": -0.23}, "with_spin_orbit": {"sizes_of_spin_moments_μB": {"Eu": 6.45, "Re": 0.21}, "net_spin_moment_μB_per_formula_unit": 6.02}, "without_it_on_the_same_k_points": {"sizes_of_spin_moments_μB": {"Eu": 6.49, "Re": 0.23}, "net_spin_moment_μB_per_formula_unit": 6.0}, "list_of_orders_from_another_structure_or_filling": [{"order": "spins opposed in half of the Eu–Eu pairs at 5.20 Å and all at 7.36 Å", "energy_meV_per_magnetic_atom": -7.4}, {"order": "parallel spins", "energy_meV_per_magnetic_atom": 0}, {"order": "spins opposed in 1/3 of the Eu–Eu pairs at 5.20 Å and 1/3 at 7.36 Å", "energy_meV_per_magnetic_atom": 19.4}, {"order": "spins opposed in 2/3 of the Eu–Eu pairs at 5.20 Å and none at 7.36 Å", "energy_meV_per_magnetic_atom": 43}]}, "structure": {"cell": {"a": 7.367}, "sites": [["Ca", "4a", 0, 0, 0], ["Eu", "4b", 0.5, 0.5, 0.5], ["Re", "4c", 0.25, 0.25, 0.25], ["H", "24g", 0.0097, 0.25, 0.25]], "relaxed_in": "r²SCAN", "starting_structure": "a calculated one, made by putting other elements into a structure from the Materials Project or the Crystallography Open Database and relaxing it with the learned potential PET-OMat"}, "ground_state": {"method": "r²SCAN", "program": "dft", "energy_above_hull_meV_per_atom": 2}, "notes_on_the_results": {"notes": ["Opposed spins lay about as low or lower in the rougher runs, and that order may not have been relaxed in the structure by which parallel spins then gained, so the kind of order isn't decided.", "By their coarse meshes of k-points, the list's energies can be several meV off.", "The runs in the list of orders had another structure, spin state or filling of the orbitals than the ground state, so their energies don't measure the coupling of its spins.", "This is the lowest state found from five collinear starts. The list's distances and energies, per Eu, are from rougher runs with fewer k-points, on the structure to which parallel spins first relaxed. With the two compared states relaxed and with the full k-points, the best other state lies 19.7 meV per Eu higher. The list leaves out further states, from +71 up.", "Parallel spins gain 34 meV per Eu by a distortion that changes the crystal's symmetry, to which an opposed order led, and the comparison allows for that.", "A distortion to a lower symmetry strains the crystal by up to 0.6% and shifts atoms by up to 0.03 Å, which is averaged out in the structure that is given. Before that averaging, Eu has 12 H (3 at 2.59 and 9 at 2.61 Å)."]}}